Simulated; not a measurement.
{"formula": "Ba3CaTe4", "space_group": "Cmmm", "property": "electric field gradients and quadrupole couplings", "method": {"name": "r²SCAN+rVV10", "program": "dft", "known_error": "In our tests on 74 crystals, 83 quadrupole couplings of various elements lay typically 10% from the measured ones, and within 25% four times in five, though small ones can be far off."}, "notes": ["The gradients are for atoms at rest. Vzz is the tensor's principal value of largest size. A coupling is the size of eQVzz/h, for the isotope's tabulated quadrupole moment Q (Stone, IAEA, INDC(NDS)-0833, 2021). A site's number counts its element's sites in the structure's order.", "Spin–orbit coupling is left out, which can move the gradients at and beside Te. In our tests it moved some heavy elements' by next to nothing, and Bi's in Bi₂Se₃ by over half.", "The remaining notes are on the crystal's structure and ground state.", "The gap in r²SCAN+rVV10 is typically 20 to 30% too narrow, by our tests.", "With spin–orbit coupling a gap in r²SCAN+rVV10 is usually too narrow, so it needn't be nearer the real one than the gap without."], "caution": "Some of these results are doubtful; see the notes after them.", "structure": {"cell": {"a": 9.707, "b": 13.72, "c": 4.851}, "sites": [["Ba", "2a", 0, 0, 0], ["Ba", "4f", 0.25, 0.25, 0.5], ["Ca", "2b", 0.5, 0, 0], ["Te", "4h", 0.2665, 0, 0.5], ["Te", "4i", 0, 0.2587, 0]], "relaxed_in": "r²SCAN+rVV10", "starting_structure": "a calculated one from the Alexandria database"}, "values": {"sites": {"Ba1": {"Vzz_1e21_V_per_m2": -0.86, "asymmetry": 0.89, "Vzz_axis": "along a", "isotope": "137Ba", "quadrupole_coupling_size_MHz": 4.93, "highest_NQR_line_MHz": 2.77}, "Ba2": {"Vzz_1e21_V_per_m2": 1.56, "asymmetry": 0.95, "Vzz_axis": "at 46° to its shortest bond (to Te)", "isotope": "137Ba", "quadrupole_coupling_size_MHz": 8.88, "highest_NQR_line_MHz": 5.07}, "Ca": {"Vzz_1e21_V_per_m2": 0.22, "asymmetry": 0.22, "isotope": "43Ca", "quadrupole_coupling_size_MHz": 0.221, "highest_NQR_line_MHz": 0.047}, "Te1": {"Vzz_1e21_V_per_m2": -7.47, "asymmetry": 0.13}, "Te2": {"Vzz_1e21_V_per_m2": 7.31, "asymmetry": 0.01}}}, "ground_state": {"method": "r²SCAN+rVV10", "program": "dft", "energy_above_hull_meV_per_atom": 35, "magnetic_order": "none"}, "notes_on_the_results": {"notes": ["Where the asymmetry is near 1, Vzz's sign and axis say little."]}, "run_times": {"this_property": ["r²SCAN+rVV10 single point with electric field gradients (8 atoms, 120 k-points): 20 s on 4 vCPUs (AMD EPYC)."]}}